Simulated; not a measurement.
{"guest": "I", "face": "IrAl(110)", "about": "I in place of Al, from the face inwards. That bears on whether it gathers at the face of a growing film of IrAl, or is buried in it. The face was cut from the crystal with a = 3.01 Å, with Al and Ir outermost.", "method": "Plane-wave PAW DFT in VASP 6.6.1, with its usual datasets at 450 eV. rev-vdW-DF2 made the structures, from the proposals of the learned potential PET-MAD. RPBE, BEEF-vdW and r²SCAN+rVV10 are single points on those, with all lengths scaled to each one's own lattice. The face is an ideal one, in a small cell with no other defect, and energies are electronic unless they say otherwise. The slab is Al24Ir24, 10.8 Å thick with its lowest 16 atoms held, in a cell of 0.51 nm² by 24.1 Å. Its k-mesh is 3×3 for structures and 5×5 for energies, which are extrapolated from a Gaussian smearing of 0.2 eV, and have a dipole correction. The slab's runs have no spin, and each state was tested for a magnet from one start in rev-vdW-DF2. Against rev-vdW-DF2's, lengths are +0.8% in RPBE, +0.5% in BEEF-vdW, -0.5% in r²SCAN+rVV10. The guest is counted from HI less ½ H2, in the gas, and the atom that it replaces from solid Al, which needn't be in equilibrium with this compound.", "search": "One Al atom was replaced in each of 3 of its planes. At each site, PET-MAD relaxed 32 starts up to 1.5 Å off the site, and DFT the lowest one or two that stayed within 2.4 Å of it and left the other atoms on theirs. Any structure in which whole planes of the film had slid was set aside, even if lower, since these values are for the unfaulted film. The guest may be lower between the atoms, on top of the face, or where a neighbour has filled the site, none of which is sought here, and nor is any barrier.", "known_errors": ["Our check against measurements, mostly quoted ones, had only lone atoms in pure metals, with no halogen and only two on a lattice site. It added the interstitials' zero-point energies. For the deepest H's energy against the enthalpy of solution in the bulk, in 14 cases (H), rev-vdW-DF2 was off by a mean 0.11 eV (24% of their mean size), and by 21% in the changes between them, which met our mark. The first figure is 42% in RPBE, 52% in BEEF-vdW and 23% in r²SCAN+rVV10. For the face's state against the deepest, beside the enthalpy of segregation, in 15 cases (C, S, Si and H), rev-vdW-DF2 was off by a mean 0.29 eV (23% of their mean size), and by 56% in the changes between them, which missed our mark. The first figure is 25% in RPBE, 25% in BEEF-vdW and 30% in r²SCAN+rVV10. Those on a lattice site were off by 0.70 eV (50%) and 0.75 eV (79%), against measurements that we had marked beforehand as weak.", "In random samples, the differences between a case's states and tops moved by a mean 0.01 eV (1% of their mean size) and at most 0.10 eV, in 174 cases, with two more k-points each way in rev-vdW-DF2. Lone atoms' formation energies then moved by a mean 0.01 eV (1% of their mean size) and at most 0.14 eV, in 171 cases. The Bader charges' grid wasn't tested.", "Our DFT code, a second code with its own datasets, differed on the energies between states and tops by a mean 0.02 eV (1% of their mean size) and at most 0.14 eV, in 122 cases, and in r²SCAN+rVV10 by a mean 0.02 eV (1% of their mean size) and at most 0.15 eV, in 122 cases. It didn't repeat the formation energies.", "On lattice sites, a larger slab moved those differences in rev-vdW-DF2 by a mean 0.11 eV (13% of their mean size) and at most 0.53 eV, in 18 cases, and the formation energies by a mean 0.09 eV (5% of their mean size) and at most 0.59 eV, in 20 cases.", "Between the atoms, a larger slab moved those differences in rev-vdW-DF2 by a mean 0.08 eV (4% of their mean size) and at most 0.37 eV, in 9 cases, and the formation energies by a mean 0.05 eV (4% of their mean size) and at most 0.20 eV, in 9 cases.", "With three times the starts, on the same potential, 1 of 119 states and 1 of 15 tops were new or over 0.05 eV lower."], "sites": [{"site_under_the_outermost_atoms_Å": 0.0, "the_guest_lies": "beside or over the vacancy, rather than in it", "formation_energy_eV": {"rev-vdW-DF2": 1.02, "RPBE": 1.6, "BEEF-vdW": 1.16, "r²SCAN+rVV10": 1.17, "range": "0.58 eV, 47% of their mean size", "signs": "agree"}, "energy_over_that_at_4.4_Å_eV": {"rev-vdW-DF2": -6.09, "RPBE": -6.08, "BEEF-vdW": -6.21, "r²SCAN+rVV10": -7.07, "range": "0.99 eV, 16% of their mean size", "signs": "agree"}, "in_rev-vdW-DF2": {"move_off_the_site_Å": 1.19, "height_over_the_clean_face's_outermost_atoms_Å": 1.19, "nearest_neighbours_Å": {"Ir": [2.93, 2.94, 2.94, 2.95], "Al": [3.35, 3.37]}, "bader_charge_e": -0.03, "largest_move_of_a_film_atom_Å": 0.14, "it_and_its_neighbours_Å": "I 0.00 0.00 1.19; Ir -0.05 -2.55 -0.25; Ir 2.40 0.90 -0.25; Ir -2.41 -0.88 -0.25; Ir 0.03 2.58 -0.25; Al 2.52 -1.78 -0.11; Al -2.54 1.80 -0.11"}}, {"site_under_the_outermost_atoms_Å": 2.2, "the_guest_lies": "in the site", "formation_energy_eV": {"rev-vdW-DF2": 6.01, "RPBE": 6.63, "BEEF-vdW": 6.32, "r²SCAN+rVV10": 6.93, "range": "0.92 eV, 14% of their mean size", "signs": "agree"}, "energy_over_that_at_4.4_Å_eV": {"rev-vdW-DF2": -1.1, "RPBE": -1.04, "BEEF-vdW": -1.05, "r²SCAN+rVV10": -1.3, "range": "0.26 eV, 23% of their mean size", "signs": "agree"}, "in_rev-vdW-DF2": {"move_off_the_site_Å": 0.3, "height_over_the_clean_face's_outermost_atoms_Å": -1.94, "nearest_neighbours_Å": {"Ir": [2.52, 2.52, 2.68, 2.68, 2.68, 2.68, 2.95, 2.96], "Al": [3.06, 3.06]}, "bader_charge_e": 0.46, "largest_move_of_a_film_atom_Å": 0.29, "it_and_its_neighbours_Å": "I 0.00 0.00 -1.94; Ir 1.34 -0.95 -0.03; Ir -1.34 0.95 -0.03; Ir 2.51 0.88 -2.31; Ir -0.01 2.66 -2.31; Ir 0.01 -2.66 -2.31; Ir -2.51 -0.88 -2.31; Ir 1.25 -0.89 -4.46; Ir -1.26 0.89 -4.46; Al 2.49 -1.76 -2.18; Al -2.49 1.76 -2.18"}}, {"site_under_the_outermost_atoms_Å": 4.4, "the_guest_lies": "in the site", "formation_energy_eV": {"rev-vdW-DF2": 7.11, "RPBE": 7.68, "BEEF-vdW": 7.37, "r²SCAN+rVV10": 8.24, "range": "1.13 eV, 15% of their mean size", "signs": "agree"}, "in_rev-vdW-DF2": {"move_off_the_site_Å": 0.16, "height_over_the_clean_face's_outermost_atoms_Å": -4.23, "nearest_neighbours_Å": {"Ir": [2.6, 2.6, 2.68, 2.68, 2.68, 2.68, 2.79, 2.79], "Al": [3.03, 3.03, 3.09, 3.09, 3.16, 3.16]}, "bader_charge_e": 0.5, "largest_move_of_a_film_atom_Å": 0.22, "it_and_its_neighbours_Å": "I 0.00 0.00 -4.23; Ir 1.27 -0.90 -2.15; Ir -1.27 0.90 -2.15; Ir -2.52 -0.89 -4.36; Ir 0.00 2.67 -4.36; Ir 0.00 -2.67 -4.36; Ir 2.52 0.89 -4.36; Ir 1.26 -0.89 -6.56; Ir -1.26 0.89 -6.56; Al -2.47 1.75 -4.32; Al 2.48 -1.75 -4.32; Al -1.26 -1.78 -2.05; Al 1.26 1.78 -2.05; Al 1.24 1.76 -6.55; Al -1.24 -1.76 -6.55"}}], "doubts": ["Some of these results are doubtful; see the notes after them."], "notes_on_the_results": {"doubts": ["The state at 2.2 Å isn't the lowest that was found. A structure with the guest over 2.4 Å from the site lies 4.38 eV lower, in rev-vdW-DF2 on the structures' mesh, and such structures weren't sought for themselves."]}, "run_times": ["rev-vdW-DF2 single points on a crystal at several volumes in VASP, 2 runs (1 to 2 atoms): 364 to 395 s each on 16 vCPUs (AMD EPYC).", "RPBE single points on a crystal at several volumes in VASP, 2 runs (1 to 2 atoms): 19 to 24 s each on 16 vCPUs (AMD EPYC).", "BEEF-vdW single points on a crystal at several volumes in VASP, 2 runs (1 to 2 atoms): 347 to 438 s each on 16 vCPUs (AMD EPYC).", "r²SCAN+rVV10 single points on a crystal at several volumes in VASP, 2 runs (1 to 2 atoms): 100 to 107 s each on 16 vCPUs (AMD EPYC).", "a search with the learned potential PET-MAD, 4 runs (48 atoms): 47 to 92 s each on 16 vCPUs (AMD EPYC, Intel Xeon).", "rev-vdW-DF2 relaxation of a slab in VASP, with the learned potential PET-MAD choosing the steps, 6 runs (48 atoms): 250 to 588 s each on 16 vCPUs (AMD EPYC, Intel Xeon).", "rev-vdW-DF2 single point on a slab in VASP, with Bader's charges by critic2, 4 runs (48 atoms): 243 to 411 s each on 16 vCPUs (AMD EPYC, Intel Xeon).", "RPBE, BEEF-vdW and r²SCAN+rVV10 single points on a slab in VASP, 4 runs (48 atoms): 926 to 1,588 s each on 16 vCPUs (AMD EPYC).", "rev-vdW-DF2 test for spin in VASP, 4 runs (48 atoms): 703 to 1,072 s each on 16 vCPUs (AMD EPYC, Intel Xeon).", "rev-vdW-DF2 relaxation of a molecule, and its single points in four functionals, in VASP, 2 runs (2 atoms): 132 to 291 s each on 16 vCPUs (AMD EPYC, Intel Xeon)."]}